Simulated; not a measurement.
{"subject": "Segregation of Ni to the coincidence interface of Mo(110) with Ti(0001)", "series": ["Guests at the coincidence interface of Mo(110) with Ti(0001), in which the guest changes", "Ni at the interfaces of Mo (bcc), in which the other material or the faces that meet changes"], "method": "Plane-wave PAW r²SCAN, at a cutoff of 480 eV, with no spin–orbit coupling, zero-point energy or entropy. The periodic cell has 146 sites and one guest for every 1.05 nm² of the interface, 7.7 Å from its images. Its size is fixed, and its second interface, whose atoms are held, is 13.4 Å away across the Mo. The learned potential PET-MAD proposed forms at the interface from 45 starts. r²SCAN relaxed 7 of those forms, mostly the likeliest to be lowest. The perfect crystal, in a cell of 128 sites, was searched likewise. The starts had the guest both on sites and in holes, and an atom that it replaces goes to the perfect crystal. A guest beside a vacancy wasn't tried, and a large one may lie lower there. Nor was it tried on the sites of the Ti or inside that, where it may lie lower. Relaxations ran to 0.015 eV/Å, looser than the program's default, on 3 k-points with a Gaussian smearing of 0.25 eV. Each energy is a single point on 24 k-points, at a smearing of 0.15 eV, with a search for lower electronic states, extrapolated to no smearing. In those the program solves a few k-points and interpolates to the rest, which isn't its default, and the search's trials take a coarser mesh. The other cells' meshes are about as dense. The other methods are such single points on r²SCAN's lowest structures, scaled to their own volume of Mo: PBEsol (360 eV, lengths × 0.9932) and RPBE (360 eV, lengths × 1.008). Neighbours are an element's atoms up to 1.25 times as far as its nearest. A Bader charge is left out where the program warned that the basins are ill-defined. A segregation energy is a form's energy less that of the guest's lowest form in the perfect crystal, so a negative one means that the interface binds it. Whether the guest would dissolve or precipitate isn't tested.", "known_errors": "In our tests on 6 cases at interfaces, twice the area moved the lowest segregation energy by 0.04 eV on average (8% of the mean size, and at most 0.11 eV), and the change in the work of separation by 0.07 eV on average (8% of the mean size, and at most 0.18 eV). Harder searches on other potentials found a form over 0.05 eV lower, in the bulk or at the interface, in none of 20 random cases, and on the faces in 4 of 20. None of those tests had a compound wire or SiO2. ", "lab_check": "Too few measurements could be compared to pass or fail our segregation energies at interfaces. Against the only one, a loosely measured enthalpy at Al's interface with Al₂O₃, r²SCAN bound the guest too weakly, by 57% of the measured size.", "clean_interface": {"method": "r²SCAN", "surface_cells_of_wire_and_partner": [15, 14], "angle_between_their_shortest_lattice_vectors_deg": 0.4, "wire_strain_percent": 0, "partner_principal_strains_percent": [1.4, -0.6], "wire_thickness_A": 13.4, "partner_thickness_A": 9.2, "wire_atoms_in_a_full_layer": 15, "wire_atoms_added_at_the_interface": 0, "wires_outer_layers": [{"atoms": 15, "spacing_from_the_partners_first_layer_A": 2.27}], "pairs_across_the_interface": {"Mo-Ti": {"shortest_A": 2.65, "within_3.77_A": {"pairs_per_nm2": 53.2, "mean_A": 3.0}}}, "work_of_separation_J_m2": 4.78, "work_of_parting_one_layer_within_the_wire_J_m2": 5.77, "partner": "Every layer of it has distorted, by 0.18 to 0.34 Å.", "found_by": "learned potentials' searches over translations and the number of the wire's atoms, with the lowest forms relaxed in r²SCAN. The orientation and termination were chosen, and the interface was kept sharp."}, "doubts": ["Some of these results are doubtful; see the notes after them."], "in_the_perfect_crystal": [{"form": "in place of Mo", "r²SCAN": {"site_without_the_guest": {"neighbours": "14 Mo at a mean 2.91 Å", "Voronoi_volume_A3": 15.6}, "guest_to_neighbours_A": {"Mo": [2.73, 2.73, 2.73, 2.73, 2.73, 2.74, 2.74, 2.74, 3.09, 3.09, 3.1, 3.1, 3.1, 3.1]}, "guest_Voronoi_volume_A3": 15.5, "largest_move_of_the_host_A": 0.06, "guest_Bader_charge_e": -0.45, "guest_Hirshfeld_moment_muB": 0.0}, "PBEsol": {"guest_Hirshfeld_moment_muB": 0.0}, "RPBE": {"guest_Hirshfeld_moment_muB": 0.0}}], "at_the_interface": [{"form": "interstitial, 0.9 Å from the plane, towards the Ti", "such_places_per_nm2": 0.95, "r²SCAN": {"nearest_site_of_the_clean_cell_A": 1.56, "guest_to_neighbours_A": {"Ti": [2.46, 2.47, 2.51, 2.61, 2.69], "Mo": [2.64, 2.69, 2.99, 3.09]}, "guest_Voronoi_volume_A3": 14.5, "largest_move_of_the_host_A": 0.94, "guest_Hirshfeld_moment_muB": 0.07, "segregation_energy_eV": -2.01}, "PBEsol": {"guest_Hirshfeld_moment_muB": 0.0}, "RPBE": {"guest_Hirshfeld_moment_muB": 0.0}}, {"form": "in place of Mo, 1.2 Å from the plane", "such_places_per_nm2": 0.95, "r²SCAN": {"site_without_the_guest": {"neighbours": "10 Mo at a mean 2.89 Å and 3 Ti at a mean 2.89 Å", "Voronoi_volume_A3": 15.9}, "guest_to_neighbours_A": {"Ti": [2.6, 2.92, 2.95], "Mo": [2.65, 2.68, 2.7, 2.71, 2.72, 2.78, 3.04, 3.06, 3.07, 3.17]}, "guest_Voronoi_volume_A3": 15.3, "largest_move_of_the_host_A": 0.21, "guest_Hirshfeld_moment_muB": 0.0, "segregation_energy_eV": -0.6}}, {"form": "in place of Mo, 1.2 Å from the plane", "such_places_per_nm2": 0.95, "r²SCAN": {"site_without_the_guest": {"neighbours": "10 Mo at a mean 2.88 Å and 3 Ti at a mean 2.87 Å", "Voronoi_volume_A3": 15.6}, "guest_to_neighbours_A": {"Ti": [2.59, 2.88, 2.97], "Mo": [2.65, 2.66, 2.69, 2.72, 2.72, 2.79, 3.02, 3.06, 3.07, 3.17]}, "guest_Voronoi_volume_A3": 15.2, "largest_move_of_the_host_A": 0.17, "guest_Hirshfeld_moment_muB": 0.0, "segregation_energy_eV": -0.6}}, {"form": "in place of Mo, 1.1 Å from the plane (the roomiest site)", "such_places_per_nm2": 0.95, "r²SCAN": {"site_without_the_guest": {"neighbours": "10 Mo at a mean 2.91 Å and 4 Ti at a mean 3.09 Å", "Voronoi_volume_A3": 16.4}, "guest_to_neighbours_A": {"Mo": [2.68, 2.7, 2.71, 2.73, 2.74, 2.75, 3.05, 3.05, 3.12, 3.16], "Ti": [2.68, 2.72]}, "guest_Voronoi_volume_A3": 15.8, "largest_move_of_the_host_A": 0.16, "guest_Hirshfeld_moment_muB": 0.0, "segregation_energy_eV": -0.55}}, {"form": "in place of Mo, 1.1 Å from the plane", "such_places_per_nm2": 0.95, "r²SCAN": {"site_without_the_guest": {"neighbours": "10 Mo at a mean 2.90 Å and 3 Ti at a mean 2.91 Å", "Voronoi_volume_A3": 16.2}, "guest_to_neighbours_A": {"Ti": [2.64, 2.81, 3.15], "Mo": [2.66, 2.7, 2.7, 2.73, 2.74, 2.77, 3.05, 3.06, 3.08, 3.19]}, "guest_Voronoi_volume_A3": 15.6, "largest_move_of_the_host_A": 0.21, "guest_Hirshfeld_moment_muB": 0.0, "segregation_energy_eV": -0.54}}, {"form": "in place of Mo, 1.1 Å from the plane", "such_places_per_nm2": 0.95, "r²SCAN": {"site_without_the_guest": {"neighbours": "10 Mo at a mean 2.90 Å and 3 Ti at a mean 2.92 Å", "Voronoi_volume_A3": 16.2}, "guest_to_neighbours_A": {"Ti": [2.63, 2.81, 3.27], "Mo": [2.67, 2.7, 2.71, 2.72, 2.73, 2.76, 3.04, 3.05, 3.12, 3.16]}, "guest_Voronoi_volume_A3": 15.7, "largest_move_of_the_host_A": 0.25, "guest_Hirshfeld_moment_muB": 0.0, "segregation_energy_eV": -0.52}}, {"form": "in place of Mo, 3.4 Å from the plane (the tightest site)", "such_places_per_nm2": 0.95, "r²SCAN": {"site_without_the_guest": {"neighbours": "14 Mo at a mean 2.90 Å", "Voronoi_volume_A3": 15.5}, "guest_to_neighbours_A": {"Mo": [2.69, 2.7, 2.71, 2.71, 2.72, 2.75, 2.75, 2.76, 3.06, 3.07, 3.08, 3.09, 3.1, 3.12]}, "guest_Voronoi_volume_A3": 15.3, "largest_move_of_the_host_A": 0.11, "guest_Hirshfeld_moment_muB": 0.0, "segregation_energy_eV": 0.08}}], "lowest_form": {"segregation_energy_eV": {"r²SCAN": -2.01, "PBEsol": -2.12, "RPBE": -1.7}, "agreement": "The methods agree on the sign. In r²SCAN, PBEsol and RPBE the interface binds the guest. They span 0.42 eV, or 20% of the largest."}, "cohesion": {"method": "The cell is parted between its two materials by 13 Å of vacuum, with a dipole correction, and relaxed. The change in the work of separation is the guest's energy on the faces less that in its lowest form at the interface (Rice and Wang's measure), so a positive one strengthens it and a negative one embrittles it. This is ideal brittle parting, with no plasticity, and it matters only as far as the guest gathers there. r²SCAN relaxed 8 of the potential's forms on the faces. The two materials stay joined at the cell's second interface.", "lab_check": "This sort missed its lab check, of the sign of a guest's effect on adhesion. With the guest in the lowest form that counted on either face, r²SCAN (in some cases r²SCAN+rVV10) had the right sign in 12 of 13 cases where it lowers a measured adhesion, and in 6 of 11 where it raises one (3 of 11 before we found values on oxides' faces unsound, and stopped counting them). With the guest kept on the wire's face those were 9 of 13 and 9 of 11. Most of the measurements are loose, and a bare face can be far more reactive than a real one.", "doubts": ["Some of these results are doubtful; see the notes after them."], "with_the_guest_on_the_face_of_the_wire": {"form": "in place of Mo, 0.2 Å beneath the outermost plane of the face of Mo", "r²SCAN": {"site_without_the_guest": {"neighbours": "10 Mo at a mean 2.87 Å"}, "guest_to_neighbours_A": {"Mo": [2.54, 2.54, 2.75, 2.75, 2.76, 2.76, 2.91, 2.91, 3.12, 3.12]}, "largest_move_of_the_host_A": 0.06, "guest_Bader_charge_e": -0.56, "guest_Hirshfeld_moment_muB": 0.0, "change_in_work_function_eV": -0.05, "segregation_energy_eV": -0.83}, "PBEsol": {"guest_Hirshfeld_moment_muB": 0.0}, "RPBE": {"guest_Hirshfeld_moment_muB": 0.0}, "change_in_work_of_separation_eV_per_guest": {"r²SCAN": 1.18, "PBEsol": 1.33, "RPBE": 0.9}, "at_this_coverage": {"r²SCAN": {"J_m2": 0.18, "percent_of_the_clean_work": 3.8}}, "agreement": "The methods agree on the sign. In r²SCAN, PBEsol and RPBE it raises the work of separation of the interface. They span 0.43 eV, or 32% of the largest."}, "with_the_guest_on_the_face_of_the_other_material": {"form": "added, 1.4 Å beyond the outermost plane of the face of Ti", "r²SCAN": {"guest_to_neighbours_A": {"Ti": [2.29, 2.32, 2.59]}, "largest_move_of_the_host_A": 0.23, "guest_Hirshfeld_moment_muB": 0.03, "change_in_work_function_eV": 0.08, "segregation_energy_eV": -0.72}, "PBEsol": {"guest_Hirshfeld_moment_muB": 0.0}, "RPBE": {"guest_Hirshfeld_moment_muB": 0.0}, "change_in_work_of_separation_eV_per_guest": {"r²SCAN": 1.29, "PBEsol": 1.09, "RPBE": 0.67}, "at_this_coverage": {"r²SCAN": {"J_m2": 0.2, "percent_of_the_clean_work": 4.1}}, "agreement": "The methods agree on the sign. In r²SCAN, PBEsol and RPBE it raises the work of this parting, which isn't the easiest. They span 0.62 eV, or 48% of the largest."}, "notes_on_the_results": {"doubts": ["In r²SCAN and RPBE, on the faces, the cell without the guest is magnetic, which may be an artefact."]}}, "structure": {"about": "The lowest form at the interface, relaxed in r²SCAN, in Å, from the guest outwards. The interface is normal to z.", "cell": [[0.0, 7.718, 0.0], [-13.643, 0.0, 0.0], [-0.46, 0.285, 22.588]], "atoms": "Ni 0.00 0.00 0.00; Ti 0.90 -2.28 0.20; Ti -0.75 2.34 0.13; Ti -2.50 -0.16 0.12; Ti 0.98 0.49 2.37; Mo -0.79 -1.30 -2.15; Ti 2.68 0.24 0.14; Mo 1.01 1.32 -2.12; Mo -1.69 1.26 -2.12; Mo 1.91 -1.22 -2.10; Ti -0.94 -1.64 2.48; Ti -1.70 -2.80 0.05; Ti -1.90 1.13 2.47; Ti 1.85 2.86 0.17; Ti -3.47 2.44 0.14; Ti 2.21 -2.55 2.63; Ti 0.11 3.40 2.59; Mo -3.51 -1.31 -2.10; Mo 0.12 0.02 -4.32; Ti 3.69 -2.35 0.18; Mo 0.12 -3.85 -2.12; Mo 3.73 1.36 -2.07; Ti 3.10 2.33 2.54; Ti -3.78 -1.19 2.49; Ti 4.02 -0.42 2.50; Ti -0.34 1.46 4.78; Ti 0.66 -1.41 4.77; Mo -2.61 0.01 -4.31; Mo -4.43 1.27 -2.08; Mo -2.60 3.82 -2.10; Mo -0.79 2.58 -4.32; Mo 1.03 -2.55 -4.32; Ti -4.39 -2.65 0.15; Mo 2.85 0.03 -4.29; Mo 2.82 -3.77 -2.07; Mo 4.64 -1.21 -2.07; Ti -5.31 -0.03 0.18; Mo -1.70 -2.57 -4.33; Ti -2.81 3.81 2.48; Ti 4.62 2.73 0.17; Ti -2.29 -0.62 4.84; Mo 1.95 2.61 -4.32; Ti 5.51 0.11 0.19; Ti 2.69 0.64 4.80; Ti -4.75 1.51 2.50; Ti -1.35 -3.39 4.83; Mo -3.52 2.58 -4.30; Ti 1.74 3.42 4.85; Ti -3.25 2.12 4.82; Mo 3.76 -2.53 -4.28; Ti 3.74 -2.05 4.85; Ti 5.06 -3.14 2.52; Mo -4.43 -2.56 -4.29; Mo -0.79 -1.27 -6.53; Mo -6.25 -1.26 -2.07; Mo 1.04 1.30 -6.52; Ti -6.25 2.59 0.16; Ti 6.01 1.85 2.51; Mo 4.67 2.61 -4.28; Mo -5.34 0.01 -4.29; Mo -1.70 1.30 -6.53; Mo -5.34 -3.86 -2.08; Mo 6.47 1.32 -2.07; Mo 1.96 -1.27 -6.52; Ti 6.48 -2.50 0.16; Ti -4.23 -2.87 4.80; Mo 5.58 0.03 -4.28; Mo 5.56 -3.80 -2.07; Ti -5.20 -0.15 4.80; Ti 1.01 0.46 7.04; Ti -5.72 -3.53 2.49; Ti -6.70 -0.86 2.51; Ti 4.62 2.94 4.81; Ti 5.56 0.23 4.81; Ti -0.99 -1.50 7.16; Mo -3.52 -1.27 -6.53; Ti -1.96 1.23 7.17; Mo 0.13 -3.84 -6.53; Mo 3.78 1.31 -6.52; Ti 2.05 -2.48 7.05; Ti -0.01 3.38 7.13; Mo -4.43 1.30 -6.52; Mo -6.25 2.59 -4.28; Mo -2.61 -3.84 -6.53; Mo 2.87 -3.84 -6.52; Ti 3.07 2.32 7.12; Mo 4.68 -1.26 -6.51; Mo 6.48 -2.55 -4.28; Ti -3.86 -1.13 7.14; Ti -6.16 2.55 4.82; Ti 4.05 -0.49 7.15; Ti 6.54 -2.48 4.83; Ti -2.91 3.92 7.15; Ti -4.82 1.53 7.14; Mo 0.13 0.02 -8.75; Mo -6.24 -1.27 -6.52; Mo -2.60 0.01 -8.76; Mo -0.78 2.59 -8.75; Mo 1.05 -2.55 -8.74; Mo 2.88 0.02 -8.74; Mo -5.33 -3.84 -6.52; Mo -1.69 -2.56 -8.76; Mo 6.50 1.31 -6.51; Ti 5.01 -3.22 7.15; Mo 1.97 2.59 -8.75; Mo 5.59 -3.83 -6.51; Mo -0.31 0.25 9.43; Ti 5.97 1.80 7.14; Mo 0.60 -2.29 9.40; Mo 2.42 0.33 9.40; Mo -3.51 2.59 -8.76; Ti -5.77 -3.54 7.14; Ti -6.72 -0.88 7.13; Mo 3.79 -2.55 -8.74; Mo -3.02 0.22 9.39; Mo -1.22 2.80 9.45; Mo -2.11 -2.36 9.41; Mo 1.51 2.88 9.39; Mo -4.42 -2.55 -8.76; Mo 3.34 -2.21 9.43; Mo -5.32 0.02 -8.77; Mo 4.70 2.59 -8.75; Mo 5.60 0.03 -8.76; Mo -3.93 2.82 9.38; Mo 5.15 0.39 9.39; Mo 4.25 2.96 9.42; Mo -4.84 -2.29 9.37; Mo -5.76 0.31 9.37; Mo -6.23 2.60 -8.76; Mo 1.07 1.29 -10.94; Mo -0.75 -1.29 -10.97; Mo -1.67 1.28 -10.98; Mo 1.97 -1.27 -10.93; Mo 6.51 -2.55 -8.76; Mo 6.06 -2.20 9.38; Mo -3.49 -1.28 -11.00; Mo 0.16 -3.87 -10.95; Mo 3.78 1.33 -10.96; Mo -6.67 2.92 9.37; Mo -4.40 1.30 -11.00; Mo -2.58 -3.85 -10.99; Mo 2.87 -3.82 -10.94; Mo 4.69 -1.24 -10.98; Mo -6.22 -1.26 -11.01; Mo -5.31 -3.84 -11.01; Mo 6.51 1.32 -11.00; Mo 5.60 -3.82 -10.99"}, "notes_on_the_results": {"doubts": ["A form that counts at the interface moves three or more of the host's atoms by over 0.6 Å in this narrow cell, so its energy may depend on the coverage. "]}, "run_times": ["relaxations with the learned potential PET-MAD, which propose the guest's sites, 3 runs (128 to 146 atoms): 160 to 167 s each on 16 vCPUs (AMD EPYC, Intel Xeon).", "r²SCAN relaxation, 3 runs (128 to 146 atoms): 139 to 858 s each on 8 vCPUs (AMD EPYC, AMD EPYC 9755, Intel Xeon).", "r²SCAN relaxation, in which at least one calculation stopped for want of memory, 2 runs: 397 to 424 s each on 8 vCPUs (AMD EPYC).", "r²SCAN relaxation (128 atoms): 18 s on one H200.", "r²SCAN relaxation, 7 runs (129 to 147 atoms): 16 to 91 s each on one H100.", "r²SCAN single point, with a search for lower electronic states, in the DFT code, 5 runs (128 to 147 atoms): 39 to 91 s each on one H100.", "r²SCAN single point, with a search for lower electronic states, in the DFT code (128 atoms): 38 s on one H200.", "PBEsol stresses of the perfect crystal, for its lattice, in the DFT code (1 atoms): 5 s on 16 vCPUs (AMD EPYC).", "PBEsol single point, with a search for lower electronic states, in the DFT code (128 atoms): 30 s on one H200.", "PBEsol single point, with a search for lower electronic states, in the DFT code, 6 runs (128 to 147 atoms): 22 to 90 s each on one H100.", "RPBE stresses of the perfect crystal, for its lattice, in the DFT code (1 atoms): 4 s on 16 vCPUs (AMD EPYC).", "RPBE single point, with a search for lower electronic states, in the DFT code, 2 runs (128 atoms): 15 to 21 s each on one H200.", "r²SCAN relaxation, 13 runs (145 to 147 atoms): 604 to 5,477 s each on 16 vCPUs (AMD EPYC, Intel Xeon, Intel Xeon 6975P-C).", "r²SCAN single point, with a search for lower electronic states, in the DFT code (146 atoms): 3,107 s on 16 vCPUs (Intel Xeon).", "r²SCAN single point, with a search for lower electronic states, in the DFT code, 7 runs (146 to 147 atoms): 761 to 3,954 s each on 32 vCPUs (AMD EPYC, Intel Xeon).", "PBEsol single point, with a search for lower electronic states, in the DFT code (147 atoms): 662 s on 16 vCPUs (Intel Xeon 6975P-C).", "RPBE single point, with a search for lower electronic states, in the DFT code (147 atoms): 676 s on 16 vCPUs (AMD EPYC).", "RPBE single point, with a search for lower electronic states, in the DFT code, 5 runs (146 to 147 atoms): 22 to 32 s each on one H100."]}